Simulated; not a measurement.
{"material": "amorphous SiO₂/largely crystalline HfO₂ with an oxide layer of 50% Na and 50% Nb", "family": "dipole layers between amorphous silica and largely crystalline hafnia", "design": {"dopant": "Na", "codopant": "Nb", "share": 50}, "added_cations_1e14_per_cm2": {"Na": 3.63, "Nb": 3.63}, "method": "Learned potentials made this structure. NEP89 quenched the two films, and PET-MAD relaxed them, and then, with every mass set to 25 u, melted the middle of the stack at 5000 K, held it at 3200 K for 4.5 ps, cooled it to 1400 K in 9 ps and then to 100 K, and relaxed it. r²SCAN at 500 eV (PAW, Γ point, dipole correction) then relaxed it for up to 12 steps, towards 0.12 eV/Å. Atoms tagged 0 stayed where the potentials put them, and those tagged 2 moved as one body. The undoped stacks' and crystalline oxides' values were calculated beforehand in the DFT code, with the same PAW files. A threshold shift is the vacuum step of a blank, which is the same stack with a layer of HfO₂, less this stack's.", "check_against_measurements": "This method missed its check: for six elements, differences between mean shifts were 0.32 V off, where 0.25 was allowed and predicting no change gives 0.44. That supports a large change's direction, and not its size. The other quantities are unchecked. No measured shift was compared for Na. No measured shift was compared for Nb.", "limits": "There is no silicon channel, gate metal or fixed charge, and the layer was put at the interface by hand. The potentials have no explicit long-range electrostatics. PET-MAD's energies favour large dipoles more than r²SCAN's do, so it probably exaggerates differences between layers. The slab's free faces can set its gap. The melt's height is fixed by an assumed volume for each oxide, which the added thickness mostly repeats.", "note": "This is one small glass. Its step scatters from glass to glass by 0.6 to 1.2 V, depending on the layer, so only the mean of many is a prediction. A state's shares are as the DFT code divides it among the atoms, and another division would give other shares.", "zero_of_the_shifts": "The blank only adds HfO₂ to HfO₂, which should shift nothing, yet its vacuum step lies 0.26 ± 0.05 V from that of the stack with no layer, for an unknown cause. So the zero of these shifts is unsure by about that much, and those from the blank were mostly more negative than the measured ones.", "threshold_shift_of_all_cells_V": {"mean": -1.181, "standard_error": 0.086, "cells": 126, "mean_from_the_stack_with_no_layer": -0.92}, "r2SCAN": {"vacuum_step_hafnia_less_silica_eV": 0.613, "slab_gap_eV": 3.001, "highest_filled_state_shares": {"O": 0.95, "Si": 0.0, "Hf": 0.04, "Na": 0.0, "Nb": 0.0}, "lowest_empty_state_shares": {"O": 0.32, "Si": 0.01, "Hf": 0.01, "Na": 0.0, "Nb": 0.66}, "threshold_shift_V": -1.758, "largest_force_left_eV_per_angstrom": 0.071, "dopants": {"Na": {"effective_coordination_number": 4.38, "oxygen_bond_angstrom": 2.425, "share_of_its_oxygens_on_Si": 0.71, "share_of_its_oxygens_on_Hf": 0.35}, "Nb": {"effective_coordination_number": 4.57, "oxygen_bond_angstrom": 1.901, "share_of_its_oxygens_on_Si": 0.29, "share_of_its_oxygens_on_Hf": 0.53}}, "Si_O_Si_bridges": 43, "oxygens_on_one_Si": 10, "O_O_bonds": 0}, "structure_from_the_learned_potentials": {"cell_angstrom": [10.5, 10.5, 29.0], "elements": "O O O O O O O O O Si O O Si Si O Si Si Si O O O O O O O Si O O O O O Si O O O O O O O O O O Si Si Si O Si O O O Si O O O Si Si O O Si Si Si O Si O Si Si O O Si O Si Si O Hf O O Hf Hf Hf O O Hf Hf O O O O Hf O O O O Hf Hf Hf Hf Hf O O O O Hf Hf O O O Hf O Hf O O O Hf Hf O O Hf O O Hf O Hf O O O Hf Hf O O O O O O Hf O O O O O O O O O O Na O Nb O Na Nb O Na O O O Na O O O O Nb O O Nb", "tags": "01101110110101000101001000100111001000011100110111111101000100000100111121112212122111121122111111222112222212221121222222121221111122122212111111111111111111111111", "positions_angstrom": [[2.528, 2.356, 7.775], [2.634, 8.672, 10.585], [8.92, 10.248, 10.647], [9.384, 2.866, 5.502], [0.027, 1.242, 12.128], [8.838, 5.605, 18.124], [7.843, 1.362, 12.383], [5.701, 1.542, 8.16], [4.706, 1.836, 10.603], [1.534, 7.673, 9.941], [9.777, 0.232, 5.772], [1.436, 6.234, 10.696], [1.121, 2.605, 8.549], [7.605, 2.83, 11.707], [4.651, 5.591, 5.232], [5.046, 5.304, 8.387], [5.757, 1.38, 6.547], [9.123, 9.002, 9.658], [10.267, 6.33, 7.588], [8.606, 8.805, 18.364], [6.161, 8.542, 7.89], [0.676, 4.146, 8.392], [4.19, 7.801, 12.656], [8.3, 8.687, 6.22], [2.06, 7.514, 8.373], [2.782, 2.344, 6.156], [3.843, 10.381, 12.019], [6.246, 7.569, 5.447], [6.214, 5.723, 7.355], [9.118, 9.677, 13.168], [0.009, 8.233, 10.039], [0.135, 5.305, 11.153], [2.756, 3.814, 5.468], [6.211, 10.37, 6.073], [7.296, 2.502, 10.122], [10.495, 1.789, 7.707], [9.468, 9.701, 8.226], [2.093, 6.323, 6.063], [4.251, 1.66, 5.934], [5.266, 8.957, 10.363], [1.319, 1.828, 9.931], [7.773, 8.043, 9.751], [6.706, 8.83, 6.393], [8.045, 3.649, 6.088], [4.053, 8.821, 11.507], [2.514, 2.038, 12.198], [3.29, 5.213, 6.051], [10.129, 5.836, 12.577], [8.865, 3.706, 12.155], [5.251, 6.575, 9.427], [4.056, 1.486, 12.091], [5.359, 3.972, 9.218], [10.369, 5.726, 15.181], [0.854, 3.856, 11.401], [1.117, 7.121, 7.102], [7.691, 9.441, 17.083], [1.428, 1.684, 5.507], [7.371, 4.934, 5.26], [9.78, 4.975, 8.354], [1.095, 2.28, 11.484], [6.162, 5.963, 5.749], [6.855, 2.518, 6.112], [9.676, 9.382, 6.656], [8.59, 4.231, 7.528], [10.389, 1.69, 6.076], [6.147, 7.973, 9.403], [3.717, 4.89, 7.581], [0.492, 8.458, 6.41], [9.501, 9.806, 14.76], [9.524, 5.274, 9.929], [5.79, 2.466, 9.53], [9.098, 0.382, 12.113], [3.52, 9.096, 23.768], [5.378, 6.442, 19.602], [3.07, 3.361, 16.598], [8.389, 9.009, 15.665], [1.771, 2.696, 23.337], [1.772, 7.945, 23.335], [7.074, 2.335, 17.338], [7.023, 6.656, 23.704], [3.747, 0.323, 20.106], [3.52, 5.281, 22.237], [5.271, 7.944, 23.336], [5.208, 0.996, 17.964], [5.718, 2.504, 15.752], [3.716, 10.041, 15.686], [7.1, 5.466, 20.143], [0.025, 0.031, 22.237], [6.163, 8.971, 17.271], [1.834, 8.804, 18.371], [0.019, 3.846, 23.761], [5.27, 9.411, 21.948], [1.936, 1.5, 19.503], [5.292, 2.001, 19.752], [5.336, 9.545, 19.107], [1.903, 9.643, 16.348], [3.636, 4.412, 18.133], [3.364, 2.894, 19.62], [0.022, 6.657, 23.704], [3.522, 1.406, 23.71], [1.772, 4.16, 21.946], [8.598, 6.851, 19.607], [3.804, 1.487, 16.324], [8.774, 9.415, 21.944], [1.773, 1.434, 21.756], [8.774, 6.686, 21.75], [8.771, 2.694, 23.33], [0.022, 9.098, 23.762], [9.308, 3.826, 18.965], [7.018, 3.845, 23.757], [5.268, 1.432, 21.75], [7.022, 1.405, 23.701], [0.06, 1.953, 16.26], [2.122, 7.124, 19.666], [5.271, 6.683, 21.752], [7.599, 4.364, 14.506], [5.27, 2.695, 23.331], [8.771, 4.163, 21.942], [8.777, 1.435, 21.748], [0.021, 5.28, 22.235], [1.774, 6.682, 21.752], [7.022, 0.028, 22.235], [0.277, 0.146, 20.03], [3.521, 3.848, 23.763], [5.459, 3.522, 18.344], [7.02, 5.28, 22.235], [3.521, 0.03, 22.241], [10.253, 5.166, 20.169], [3.966, 8.048, 19.619], [2.367, 7.519, 15.74], [0.496, 2.643, 18.492], [1.82, 5.822, 18.05], [1.774, 9.409, 21.944], [8.773, 7.947, 23.332], [6.549, 0.237, 20.078], [3.521, 6.655, 23.707], [0.022, 1.406, 23.707], [5.269, 4.161, 21.941], [6.661, 7.957, 19.642], [7.022, 9.096, 23.761], [7.61, 2.716, 19.261], [0.05, 7.759, 19.844], [10.484, 7.893, 17.04], [0.135, 0.072, 17.262], [1.836, 0.081, 13.455], [0.542, 9.312, 14.838], [9.396, 4.544, 13.931], [1.804, 1.213, 15.48], [2.999, 6.124, 13.237], [10.464, 9.346, 18.714], [10.445, 3.217, 14.535], [3.448, 0.287, 9.237], [4.749, 6.024, 17.765], [6.293, 3.585, 12.248], [3.477, 5.538, 20.09], [4.777, 7.859, 15.649], [9.411, 0.888, 15.073], [4.622, 4.899, 14.285], [7.798, 0.532, 17.239], [4.706, 1.981, 13.458], [0.967, 6.561, 16.454], [2.589, 0.753, 17.797], [8.904, 3.107, 16.959], [5.772, 3.607, 14.125]]}, "structure_after_r2SCAN": {"cell_angstrom": [10.5, 10.5, 29.0], "elements": "O O O O O O O O O Si O O Si Si O Si Si Si O O O O O O O Si O O O O O Si O O O O O O O O O O Si Si Si O Si O O O Si O O O Si Si O O Si Si Si O Si O Si Si O O Si O Si Si O Hf O O Hf Hf Hf O O Hf Hf O O O O Hf O O O O Hf Hf Hf Hf Hf O O O O Hf Hf O O O Hf O Hf O O O Hf Hf O O Hf O O Hf O Hf O O O Hf Hf O O O O O O Hf O O O O O O O O O O Na O Nb O Na Nb O Na O O O Na O O O O Nb O O Nb", "tags": "01101110110101000101001000100111001000011100110111111101000100000100111121112212122111121122111111222112222212221121222222121221111122122212111111111111111111111111", "positions_angstrom": [[2.528, 2.356, 7.775], [2.618, 8.671, 10.569], [8.905, 10.251, 10.652], [9.384, 2.866, 5.502], [0.025, 1.226, 12.114], [8.959, 5.621, 18.104], [7.839, 1.387, 12.373], [5.701, 1.542, 8.16], [4.716, 1.801, 10.585], [1.523, 7.655, 9.943], [9.777, 0.232, 5.772], [1.406, 6.204, 10.641], [1.121, 2.605, 8.549], [7.617, 2.862, 11.7], [4.651, 5.591, 5.232], [5.046, 5.304, 8.387], [5.757, 1.38, 6.547], [9.123, 9.011, 9.668], [10.267, 6.33, 7.588], [8.625, 8.826, 18.381], [6.161, 8.542, 7.89], [0.676, 4.146, 8.392], [4.155, 7.711, 12.595], [8.3, 8.687, 6.22], [2.06, 7.514, 8.373], [2.782, 2.344, 6.156], [3.854, 10.337, 12.004], [6.246, 7.569, 5.447], [6.214, 5.723, 7.355], [9.097, 9.692, 13.178], [0.008, 8.242, 10.032], [0.134, 5.266, 11.16], [2.756, 3.814, 5.468], [6.211, 10.37, 6.073], [7.306, 2.518, 10.107], [10.495, 1.789, 7.707], [9.468, 9.701, 8.226], [2.093, 6.323, 6.063], [4.251, 1.66, 5.934], [5.253, 8.946, 10.348], [1.311, 1.794, 9.911], [7.776, 8.045, 9.742], [6.706, 8.83, 6.393], [8.045, 3.649, 6.088], [4.038, 8.776, 11.493], [2.523, 1.978, 12.162], [3.29, 5.213, 6.051], [10.194, 5.801, 12.602], [8.896, 3.721, 12.111], [5.26, 6.573, 9.417], [4.072, 1.443, 12.076], [5.347, 3.961, 9.203], [10.239, 5.709, 15.239], [0.877, 3.822, 11.354], [1.117, 7.121, 7.102], [7.713, 9.458, 17.101], [1.428, 1.684, 5.507], [7.371, 4.934, 5.26], [9.78, 4.975, 8.354], [1.101, 2.25, 11.471], [6.162, 5.963, 5.749], [6.855, 2.518, 6.112], [9.676, 9.382, 6.656], [8.59, 4.231, 7.528], [10.389, 1.69, 6.076], [6.152, 7.972, 9.406], [3.717, 4.89, 7.581], [0.492, 8.458, 6.41], [9.513, 9.823, 14.769], [9.515, 5.264, 9.925], [5.795, 2.461, 9.538], [9.083, 0.392, 12.123], [3.555, 9.089, 23.778], [5.406, 6.42, 19.614], [3.072, 3.285, 16.636], [8.391, 9.038, 15.669], [1.806, 2.689, 23.347], [1.807, 7.938, 23.345], [7.122, 2.352, 17.313], [7.058, 6.648, 23.714], [3.782, 0.313, 20.122], [3.555, 5.274, 22.247], [5.306, 7.937, 23.346], [5.252, 0.987, 17.999], [5.733, 2.432, 15.742], [3.741, 9.942, 15.755], [7.144, 5.451, 20.13], [0.06, 0.024, 22.246], [6.193, 8.979, 17.306], [1.842, 8.748, 18.354], [0.054, 3.839, 23.771], [5.305, 9.404, 21.958], [2.005, 1.475, 19.533], [5.361, 2.009, 19.762], [5.371, 9.539, 19.156], [1.904, 9.588, 16.351], [3.64, 4.376, 18.149], [3.414, 2.884, 19.638], [0.057, 6.65, 23.714], [3.558, 1.399, 23.72], [1.807, 4.153, 21.956], [8.639, 6.83, 19.619], [3.839, 1.41, 16.373], [8.809, 9.408, 21.954], [1.809, 1.426, 21.766], [8.81, 6.679, 21.759], [8.806, 2.687, 23.34], [0.057, 9.091, 23.771], [9.369, 3.812, 18.955], [7.054, 3.838, 23.767], [5.303, 1.425, 21.76], [7.058, 1.398, 23.71], [0.149, 1.937, 16.282], [2.148, 7.108, 19.681], [5.306, 6.676, 21.762], [7.637, 4.226, 14.517], [5.305, 2.688, 23.341], [8.806, 4.156, 21.952], [8.812, 1.428, 21.758], [0.056, 5.273, 22.245], [1.809, 6.675, 21.762], [7.057, 0.021, 22.245], [0.327, 0.15, 20.033], [3.556, 3.84, 23.773], [5.482, 3.521, 18.326], [7.056, 5.273, 22.245], [3.556, 0.022, 22.251], [10.28, 5.155, 20.177], [3.984, 8.03, 19.623], [2.284, 7.389, 15.732], [0.565, 2.643, 18.5], [1.813, 5.798, 18.072], [1.809, 9.402, 21.954], [8.808, 7.94, 23.342], [6.597, 0.235, 20.093], [3.556, 6.648, 23.717], [0.057, 1.398, 23.717], [5.304, 4.154, 21.951], [6.684, 7.938, 19.646], [7.057, 9.089, 23.77], [7.647, 2.72, 19.233], [0.075, 7.761, 19.857], [10.451, 7.933, 17.029], [0.164, 0.068, 17.272], [1.852, 0.036, 13.453], [0.542, 9.292, 14.819], [9.434, 4.508, 13.956], [1.857, 1.14, 15.475], [2.986, 6.232, 13.644], [10.482, 9.343, 18.735], [10.538, 3.209, 14.51], [3.413, 0.225, 9.32], [4.747, 6.015, 17.766], [6.296, 3.598, 12.234], [3.508, 5.522, 20.092], [4.79, 7.695, 16.001], [9.475, 0.906, 15.077], [4.679, 4.856, 14.345], [7.826, 0.548, 17.233], [4.735, 1.938, 13.423], [0.862, 6.522, 16.522], [2.608, 0.695, 17.818], [8.974, 3.095, 16.958], [5.799, 3.547, 14.132]]}, "run_times": ["melt and quench of 2 cells with the learned potential PET-MAD, 64 runs (164 atoms): 2,143 to 8,063 s each on 4 vCPUs (AMD EPYC, Intel Xeon).", "r²SCAN relaxation, 127 runs (164 atoms): 98 to 1,112 s each on 16 vCPUs (AMD EPYC, Intel Xeon).", "HSE06 single point, 3 runs (164 atoms): 463 to 929 s each on 16 vCPUs (AMD EPYC, Intel Xeon)."]}